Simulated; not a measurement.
{"formula": "K3Ca2NpO6", "space_group": "C2/m", "property": "electric field gradients and quadrupole couplings", "method": {"name": "r²SCAN+U (U = 1 eV on Np)", "program": "dft", "known_error": "In our tests on 74 crystals, none a known magnet or with a U, 83 quadrupole couplings lay typically 10% from the measured ones, but small ones can be far off, and in four salts with nearly degenerate d orbitals Fe's Mössbauer splittings were mostly 1.6 to 3 times too large."}, "notes": ["The gradients are for atoms at rest. Vzz is the tensor's principal value of largest size. A coupling is the size of eQVzz/h, for the isotope's tabulated quadrupole moment Q (Stone, IAEA, INDC(NDS)-0833, 2021). A site's number counts its element's sites in the structure's order.", "Spin–orbit coupling is left out, which can move the gradients at and beside Np. In our tests it moved some heavy elements' by next to nothing, and Bi's in Bi₂Se₃ by over half.", "The gradients are those of the magnetic state, whose order, uneven filling of the orbitals or slight distortion can give a site a gradient or an asymmetry that the structure's symmetry forbids. Where it makes a site's atoms differ, the largest is given. An NQR line leaves out the hyperfine field of that order, which would split it.", "The remaining notes are on the crystal's structure and ground state.", "The ground state's moments on neptunium are the spins alone, without the orbital moments that spin–orbit coupling brings. The real moments on neptunium, and their order, may be quite different, or they may vanish.", "With spin–orbit coupling a gap in r²SCAN+U is usually too narrow, so it needn't be nearer the real one than the gap without.", "r²SCAN+U can choose the wrong magnetic order, or give one to a crystal that really has none."], "caution": "The crystal's structure or ground state is in some doubt; see the notes after the results.", "structure": {"cell": {"a": 6.026, "b": 10.383, "c": 6.465, "beta": 107.84}, "sites": [["K", "2a", 0, 0, 0], ["K", "4g", 0, 0.3279, 0], ["Ca", "4h", 0, 0.1664, 0.5], ["Np", "2d", 0, 0.5, 0.5], ["O", "4i", 0.2571, 0, 0.6884], ["O", "8j", 0.2172, 0.3477, 0.689]], "relaxed_in": "r²SCAN+U (U = 1 eV on Np)", "starting_structure": "a calculated one from the Alexandria database"}, "values": {"sites": {"K1": {"Vzz_1e21_V_per_m2": -4.68, "asymmetry": 0.14, "Vzz_axis": "at 37° to its shortest bond (to O)", "isotope": "39K", "quadrupole_coupling_size_MHz": 6.83, "highest_NQR_line_MHz": 3.42}, "K2": {"Vzz_1e21_V_per_m2": -3.98, "asymmetry": 0.04, "Vzz_axis": "at 36° to its shortest bond (to O)", "isotope": "39K", "quadrupole_coupling_size_MHz": 5.81, "highest_NQR_line_MHz": 2.9}, "Ca": {"Vzz_1e21_V_per_m2": 2.98, "asymmetry": 0.11, "isotope": "43Ca", "quadrupole_coupling_size_MHz": 2.94, "highest_NQR_line_MHz": 0.629}, "Np": {"Vzz_1e21_V_per_m2": null}, "O1": {"Vzz_1e21_V_per_m2": 1.28, "asymmetry": 0.29, "isotope": "17O", "quadrupole_coupling_size_MHz": 0.794, "highest_NQR_line_MHz": 0.234}, "O2": {"Vzz_1e21_V_per_m2": 1.26, "asymmetry": 0.68, "isotope": "17O", "quadrupole_coupling_size_MHz": 0.778, "highest_NQR_line_MHz": 0.217}}}, "ground_state": {"method": "r²SCAN+U", "program": "dft", "energy_above_hull_meV_per_atom": 0, "magnetic_order": "ferromagnetic", "kind_of_order_is_decided_in_this_method": false}, "notes_on_the_results": {"notes": ["In 10²¹ V/m², Vzz comes out as +28.1 (asymmetry 0.36) at Np. That isn't given as a value, since the f shell may be partly filled, and this calculation can't be relied on for which of its orbitals are filled.", "The remaining notes are on the crystal's structure and ground state.", "The magnetic order is undecided, since the lowest states are too close to rank with confidence.", "The electrons with a U may settle in several states, and this is the lowest that a search found in this cell."]}, "run_times": {"this_property": ["r²SCAN+U single point with electric field gradients (12 atoms, 192 k-points, spin-polarised): 14 s on 16 vCPUs (AMD EPYC)."]}}